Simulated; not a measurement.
{"formula": "Ca6PdPt5", "space_group": "Cmmm", "property": "plasma frequency and Fermi velocity", "method": {"name": "r²SCAN", "program": "The DFT code and BoltzTraP2 26.3.1", "known_error": "In our tests on 28 metals, its plasma frequencies missed the measured ones by 13% in the median and were mostly too high, most of all in the magnets Fe and FeSn, at 1.7 and 2.6 times the measured."}, "notes": ["BoltzTraP2 interpolated the bands from 2498 irreducible k-points. The sums over the Fermi surface are at 300 K, without spin–orbit coupling. The plasma frequency is Drude's, unscreened. All electrons are taken to have one mean free path λ, which isn't calculated. Correlations that make electrons heavier are left out."], "values": {"plasma_frequency_eV": 3.2, "rms_fermi_velocity_1e5_m_per_s": 6.06, "resistivity_times_mean_free_path_1e-16_ohm_m2": 31.5, "lowest_plasma_frequency_eV": 2.97, "highest_plasma_frequency_eV": 3.34, "resistivity_times_mean_free_path_along_best_axis_1e-16_ohm_m2": 29.9, "resistivity_times_mean_free_path_along_worst_axis_1e-16_ohm_m2": 34.4}, "structure": {"cell": {"a": 4.902, "b": 14.711, "c": 6.959}, "sites": [["Ca", "4k", 0, 0, 0.2544], ["Ca", "8n", 0, 0.3316, 0.2518], ["Pd", "2b", 0.5, 0, 0], ["Pt", "2c", 0.5, 0, 0.5], ["Pt", "4i", 0, 0.1635, 0], ["Pt", "4j", 0, 0.1665, 0.5]], "relaxed_in": "r²SCAN", "starting_structure": "a calculated one from the Alexandria database"}, "ground_state": {"method": "r²SCAN", "program": "dft", "energy_above_hull_meV_per_atom": 39, "magnetic_order": "none"}, "notes_on_the_results": {"notes": ["The plasma frequency is 3.34 eV along a, 3.29 along b and 2.97 along c, with a root mean square of 3.20. On their own k-mesh, these sums have 0.22 states per eV and atom at the Fermi level.", "The resistivity times λ is 29.9 × 10⁻¹⁶ Ω m² along a, 30.4 along b and 34.4 along c, with a harmonic mean of 31.5."]}, "run_times": {"this_property": ["r²SCAN single point with band energies, 11 runs (12 atoms, 200 k-points): from 14 s (bands at 70 k-points) to 46 s (bands at 833 k-points) on 16 vCPUs (AMD EPYC), summing to 5.7 min.", "BoltzTraP2, band interpolation and Boltzmann transport, 5 runs (12 atoms, 7 bands): from 7 s (168 irreducible k-points) to 45 s (2,498 irreducible k-points) on 4 vCPUs (AMD EPYC), summing to 81 s.", "Together these used 97 vCPU-minutes."]}}